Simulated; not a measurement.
{"title": "Selective deposition: a molecule's loss from a full layer of tBuCOOH [pivalic acid] on bare Ru(0001), by H₂O [water]", "notation": "A star marks what is bound to the surface. Where an atom or a bond is called the face's, it may be the layer's.", "scope": "Only a few sorts of loss were searched, and “the by-product” is whatever leaves the layer. The co-reactant has to react within the layer. Any that splits elsewhere on the metal and diffuses in is left out. No other isomer of what leaves was searched.", "series": [{"series": "Selective deposition: a molecule's loss from a layer of tBuCOOH [pivalic acid] on each surface, by H₂O [water]", "what_changes": "the surface"}, {"series": "Selective deposition: a molecule's loss from a layer of each inhibitor on bare Ru(0001), by H₂O [water]", "what_changes": "the inhibitor"}, {"series": "Selective deposition: a molecule's loss from a layer of tBuCOOH [pivalic acid] on bare Ru(0001), by each co-reactant", "what_changes": "the co-reactant"}], "method": {"slab": "The slab was cut from the bulk crystal, with 4 atomic layers. The lowest 2 are held at the bulk's places. Its pattern was then repeated in a wider cell. It carries a layer of C₅H₉O₂ from tBuCOOH, held by O–Ru bonds (tBuCOOH → C₅H₉O₂* + ½ H₂), with 6 in the cell, or 3.8 per nm². Learned potentials proposed that packing, and it's full by our own criterion. For each sort of loss up to three molecules were tried, from the half that the potential finds better held (or the nearest pairs, for a disulfide), and the easiest is given. A weaker one may go sooner, and the last ones later. For this record DFT relaxed all but the 50 held atoms of the slab's 196 (Ru₁₀₀C₃₀H₅₄O₁₂), in a periodic cell of 13.49 by 13.49 Å at 120° (1.57 nm²) that is 27.5 Å high.", "dft": "Plane-wave PAW DFT, with a cutoff of 540 eV (around which the plane waves fade out), a 2×2 mesh of k-points shifted from Γ by 0.5 and 0.5 of a step, Gaussian smearing of 0.2 eV and a dipole correction. Each gas is one molecule in a box, at the same cutoff. Structures were converged on r²SCAN+rVV10's own forces, to 0.03 eV/Å unless a doubt says otherwise, by our optimiser, in which a learned potential only chooses the next point. Each energy is then a single point with a search for lower electronic states, magnetic ones included. The values in optB88-vdW, rev-vdW-DF2 and RPBE are such single points on r²SCAN+rVV10's structures, and not those methods' own minima or saddles. RPBE has no dispersion term, so can put a state that dispersion binds, as it does a large adsorbed molecule, far too high.", "search_for_poses": "The bound state is the lowest unreacted one that the searches for reactions met, so only places near the reacting sites were tried.", "search_for_reactions": "The sorts of reaction were chosen by rule, from the molecule's groups and the face's sites. Each was searched with the potential PET-MAD (PET-MAD-S 1.6, learned from r²SCAN without spin), with D3(BJ) added, from many docked starts at a few sites of each kind, by climbing from half-made bonds and by driving them. DFT followed the likeliest paths of the likeliest sorts, going by their tops and by how firmly their products are held. A product is its own path's, and a lower one may lie at another site. A saddle has a negative curvature in DFT, and was followed down on both sides. No barrier was searched for between the gas, the bound state and a path's own start. A lower path, or another reaction altogether, may exist.", "warnings": "The optimiser's points go through the program's interface for dynamics, which can warn of a trajectory's energy whenever the search jumps to an unrelated structure. A real change of electronic state at a given structure shows against its single point, and is then listed as a doubt.", "states": "All of these are r²SCAN+rVV10's, unless a key names another method. An atom's number is its place in the cell, and a bonded neighbour is any atom within about 1.3 times the sum of the covalent radii, which at a saddle can be a mere contact. Energies count from the surface before the step, with any arriving gas far away. An imaginary wavenumber is from DFT's curvature along a direction that the optimiser's model gave, so its size is a lower limit. Where a molecule has no bound empty level, its LUMO is a state of its box. A d band's centre is taken from 10 eV below the Fermi level to 5 eV above. The dipole is the whole cell's, and is positive where its positive end is on top. Lists of vibrations hold the other atoms still, and so can give a smaller imaginary one. Positions are those of the molecule and the atoms that hold it, with the vacuum along +z."}, "known_errors": ["This method's transition states missed our check against measurements: r²SCAN+rVV10 put 18 of 19, mostly of small molecules on silicon and metals, lower against the gas than experiments do, and was off by 0.38 eV on average (76% of their mean size, or 3.7 decades in a rate at 250 °C), and rev-vdW-DF2 by 0.30 eV (59%). A second check judged r²SCAN+rVV10's mean errors by pass marks that we fixed beforehand. Its measurements are mostly of small molecules, and its desorptions mostly of weakly bound ones, near 200 K. The 55 free-energy barriers to desorption from metals were 22% off, mostly too high, which passes, but is no better than guessing one value for all (rev-vdW-DF2 was 30% off, mostly too low, and misses). Without Au and Ag r²SCAN+rVV10's error is 32%, which would miss. The 31 on bare oxides and graphite were 18% off, which passes (rev-vdW-DF2 was 29% off, and misses). The 20 prefactors of desorption were 1.5 decades off, mostly too high, which only just passes, but is no better than guessing one value for all. The 16 free-energy barriers to a first reaction on metals were 26% off, mostly too low, which misses (rev-vdW-DF2 was 26% off, mostly too low, and misses). The 14 free-energy barriers to a layer's decomposition on metals were 51% off, mostly too high, which misses, and is no better than guessing one value for all (rev-vdW-DF2 was 50% off, and misses). The worst was four times too high, in a perfect layer that left its fragments no free site, and 3 more layers gave no value. The 10 chances that a precursor reacts at a collision were 4.2 decades off, too high in 8, which misses, and is no better than guessing one value for all (rev-vdW-DF2 was 4.0 decades off, too high in 8, and misses). About half of those references are our estimates from the dose that saturates a face, whereas the calculation is for its best site. The 12 chances that H₂ or CH₄ reacts at a collision with a metal were 1.6 decades off, too high in 12, which passes (rev-vdW-DF2 was 1.0 decades off, too high in 10, and passes). The 43 full layers' densities were 27% off, which misses. On metals the outcome was right for 42 of 43 molecules that react on heating, and 18 of 27 that leave whole, which misses. Another 5 of its slowest cases hadn't ended. No rate was checked for a precursor of Mo, Ru or Hf, on a native oxide, or for any precursor on a layer.", "Outside the rates, energies are electronic ones, extrapolated to no smearing, with no zero-point, thermal or entropy terms and no spin–orbit coupling. They hold for this slab and coverage, and the slab's size wasn't varied for this case.", "The layer is one small, perfect patch, and its neighbours' rearranging adds noise to every energy. A molecule beside a gap, a step or an earlier loss may go much sooner. One that has made further bonds to the face or to its neighbours, which this layer leaves out, may go much later.", "These are calculated steps on ideal slabs, and no forecast of whether or where a film grows, even where the methods agree. A rule that we built on such steps called 22 of 50 published cases of selective deposition rightly (44%), where always saying “no selectivity” gets 25."], "doubts": ["Some of these results are doubtful; see the notes after them."], "binding": {"value": {"quantity": "adsorption energy, which is negative where it binds. With its sign turned it's the barrier to desorption, if none lies in the way of adsorption", "eV": {"r²SCAN+rVV10": -1.09, "optB88-vdW": -0.94, "rev-vdW-DF2": -0.9, "RPBE": -0.2}, "agreement": "The slab's 3 methods with dispersion agree on the sign, and span 0.19 eV, or 17% of r²SCAN+rVV10's value. RPBE, without dispersion, has the same sign as r²SCAN+rVV10."}, "held_by": "1 bond between its O and the face's Ru and 2 hydrogen bonds between its H and the face's O", "shortest_distances_Å": {"its O to the face's Ru": 2.21, "its H to the face's O": 1.77}, "states": {"the surface alone": {"bonded_neighbours_Å": {"Ru85": "9 Ru at 2.53 to 2.77", "O155": "C153 1.27, Ru80 2.06"}, "bader_charges_e": {"Ru85": -0.02, "O155": -1.2}, "work_function_eV": 3.74, "d_band_centres_from_the_fermi_level_eV": {"Ru85": -1.7}, "dipole_e_Å": 1.2}, "the free molecule": {"bonded_neighbours_Å": {"O197": "H198 0.96, H199 0.96", "H199": "O197 0.96"}, "bader_charges_e": {"O197": -1.13, "H199": 0.57}, "homo_lumo_gap_eV": {"r²SCAN+rVV10": 7.22}}, "the bound molecule": {"bonded_neighbours_Å": {"Ru85": "O197 2.21, 9 Ru at 2.56 to 2.79", "O155": "C153 1.28, Ru80 2.10", "O197": "H198 0.97, H199 0.98, Ru85 2.21", "H199": "O197 0.98"}, "bader_charges_e": {"Ru85": 0.15, "O155": -1.23, "O197": -1.2, "H199": 0.64, "sum over the atoms from the gas": 0.06}, "work_function_eV": 3.57, "dipole_e_Å": 1.34}}, "vibrations": {"method": "r²SCAN+rVV10, harmonic, with imaginary wavenumbers written as negative", "moving_atoms": "H2O3", "zero_point_energy_less_the_reactants_eV": 0.12, "wavenumbers_per_cm": [3580, 3388, 1609, 953, 932, 865, 692, 551, 513, 489, 322, 262, 253, 196, 183]}, "positions_Å": "Ru80 14.83 0.77 12.29; Ru85 13.53 3.14 12.32; C153 15.22 -0.39 15.00; O155 14.77 0.64 14.39; O197 13.68 3.10 14.52; H198 12.74 3.16 14.77; H199 13.97 2.19 14.72"}, "reactions": [{"sort": "the group's replacement by the co-reactant", "equation": "C₅H₉O₂* + H₂O → tBuCOOH + OH* (path 1 of 2)", "reacting_bonds": {"where_the_path's_search_began": "at a Ru atom bonded to nine Ru, for the third molecule that was tried", "bonds_to_form": ["H198–O171"], "bonds_to_break": ["O197–H198"], "pairs_that_the_search_drew_together": ["O197–Ru77"], "bonds_free_to_break_or_stay": ["O170–Ru81", "O171–Ru76"]}, "outcome": "One saddle was found on the path.", "values": [{"quantity": "barrier, from the bound molecule to the highest saddle", "eV": {"r²SCAN+rVV10": 1.1, "optB88-vdW": 1.12, "rev-vdW-DF2": 1.09, "RPBE": 1.18}, "agreement": "The slab's 3 methods with dispersion span 0.03 eV, or 3% of r²SCAN+rVV10's value."}, {"quantity": "energy of the highest saddle, from the reactants apart", "eV": {"r²SCAN+rVV10": 0.01, "optB88-vdW": 0.18, "rev-vdW-DF2": 0.19, "RPBE": 0.99}, "agreement": "The slab's 3 methods with dispersion agree on the sign, and span 0.18 eV."}, {"quantity": "reaction energy with all the products on the surface, from the reactants apart", "eV": {"r²SCAN+rVV10": 0.0, "optB88-vdW": 0.16, "rev-vdW-DF2": 0.18, "RPBE": 0.98}, "agreement": "The slab's 3 methods with dispersion span 0.18 eV."}, {"quantity": "reaction energy with the by-product in the gas, from the reactants apart", "eV": {"r²SCAN+rVV10": 0.84, "optB88-vdW": 0.8, "rev-vdW-DF2": 0.57, "RPBE": -1.18}, "agreement": "The slab's 3 methods with dispersion agree on the sign, and span 0.27 eV, or 32% of r²SCAN+rVV10's value. RPBE, without dispersion, has the opposite sign to r²SCAN+rVV10."}, {"quantity": "desorption energy of the by-product, which includes the surface's relaxation afterwards, with no barrier searched for", "eV": {"r²SCAN+rVV10": 0.84, "optB88-vdW": 0.64, "rev-vdW-DF2": 0.39, "RPBE": -2.16}, "agreement": "The slab's 3 methods with dispersion agree on the sign, and span 0.45 eV, or 54% of r²SCAN+rVV10's value. RPBE, without dispersion, has the opposite sign to r²SCAN+rVV10."}], "states": [{"state": "the path's start", "is": "a minimum", "energy_eV": -0.99, "lengths_Å": {"H198–O171": 1.61, "O197–H198": 0.99, "O197–Ru77": 3.42, "O170–Ru81": 2.16, "O171–Ru76": 2.18}, "bonded_neighbours_Å": {"Ru76": "O171 2.18, 9 Ru at 2.57 to 2.76", "Ru77": "9 Ru at 2.52 to 2.75", "Ru81": "O170 2.16, 9 Ru at 2.61 to 2.72", "O170": "C169 1.26, Ru81 2.16", "O171": "C169 1.28, Ru76 2.18", "O197": "H199 0.98, H198 0.99, Ru97 2.13", "H198": "O197 0.99"}, "bader_charges_e": {"Ru76": 0.17, "Ru77": 0.0, "Ru81": 0.17, "O170": -1.22, "O171": -1.23, "O197": -1.21, "H198": 0.64, "sum over the atoms from the gas": 0.07}, "work_function_eV": 3.57, "dipole_e_Å": 1.34, "other_bonds_since_the_reactants": "Ru97–O197 formed"}, {"state": "the saddle", "is": "a saddle", "energy_eV": 0.01, "lengths_Å": {"H198–O171": 0.97, "O197–H198": 2.12, "O197–Ru77": 2.2, "O170–Ru81": 2.21, "O171–Ru76": 2.34}, "angles_deg": {"O197–H198–O171": 102, "Ru76–O171–H198": 103}, "imaginary_wavenumber_per_cm": 100, "bonded_neighbours_Å": {"Ru76": "O171 2.34, 9 Ru at 2.55 to 2.73", "Ru77": "O197 2.20, 9 Ru at 2.56 to 2.79", "Ru81": "O170 2.21, 9 Ru at 2.60 to 2.76", "O170": "C169 1.22, Ru81 2.21", "O171": "H198 0.97, C169 1.35, Ru76 2.34", "O197": "H199 0.98, Ru97 2.11, Ru77 2.20", "H198": "O171 0.97"}, "bader_charges_e": {"Ru76": 0.11, "Ru77": 0.16, "Ru81": 0.13, "O170": -1.22, "O171": -1.18, "O197": -1.16, "H198": 0.63}, "work_function_eV": 3.33, "dipole_e_Å": 1.55, "other_bonds_since_the_reactants": "Ru97–O197 formed"}, {"state": "the path's end", "is": "a minimum", "energy_eV": 0.0, "lengths_Å": {"H198–O171": 0.97, "O197–H198": 2.58, "O197–Ru77": 2.16, "O170–Ru81": 2.2, "O171–Ru76": 2.4}, "bonded_neighbours_Å": {"Ru76": "9 Ru at 2.54 to 2.73", "Ru77": "O197 2.16, 9 Ru at 2.55 to 2.79", "Ru81": "O170 2.20, 9 Ru at 2.60 to 2.75", "O170": "C169 1.22, Ru81 2.20", "O171": "H198 0.97, C169 1.34", "O197": "H199 0.98, Ru97 2.13, Ru77 2.16", "H198": "O171 0.97"}, "bader_charges_e": {"Ru76": 0.1, "Ru77": 0.18, "Ru81": 0.13, "O170": -1.23, "O171": -1.18, "O197": -1.14, "H198": 0.62}, "work_function_eV": 3.29, "dipole_e_Å": 1.58, "other_bonds_since_the_reactants": "Ru97–O197 formed"}, {"state": "the surface after the step", "is": "a minimum", "lengths_Å": {"O197–Ru77": 2.14}, "bonded_neighbours_Å": {"Ru76": "9 Ru at 2.53 to 2.73", "Ru77": "O197 2.14, 9 Ru at 2.58 to 2.77", "Ru81": "9 Ru at 2.56 to 2.71", "O197": "H199 0.97, Ru97 2.12, Ru77 2.14"}, "bader_charges_e": {"Ru76": 0.05, "Ru77": 0.18, "Ru81": -0.07, "O197": -1.11}, "work_function_eV": 3.79, "dipole_e_Å": 1.16, "other_bonds_since_the_reactants": "Ru97–O197 formed"}, {"state": "the leaving gas", "is": "a molecule of C₅H₁₀O₂", "lengths_Å": {"H198–O171": 0.97}, "bonded_neighbours_Å": {"O170": "C169 1.20", "O171": "H198 0.97, C169 1.36", "H198": "O171 0.97"}, "bader_charges_e": {"O170": -1.23, "O171": -1.15, "H198": 0.59}, "homo_lumo_gap_eV": {"r²SCAN+rVV10": 5.91}}], "vibrations_at_its_top": {"method": "r²SCAN+rVV10, harmonic, with imaginary wavenumbers written as negative", "moving_atoms": "C5H11O4", "zero_point_energy_less_the_reactants_eV": 0.12, "wavenumbers_per_cm": [3600, 3509, 3192, 3173, 3143, 3122, 3119, 3094, 3045, 3036, 3028, 1681, 1522, 1497, 1490, 1486, 1479, 1464, 1415, 1381, 1380, 1292, 1256, 1224, 1218, 1158, 1053, 1046, 994, 970, 960, 955, 948, 874, 822, 779, 722, 600, 533, 517, 467, 426, 406, 397, 365, 332, 315, 309, 288, 270, 256, 225, 202, 175, 157, 139, 130, 119, 96, -108]}, "positions_Å": {"the saddle": "Ru76 12.17 0.80 12.28; Ru77 9.45 0.70 12.32; Ru81 10.79 3.12 12.36; Ru97 10.80 -1.53 12.32; C165 10.88 2.47 17.49; C166 10.45 1.41 16.48; C167 8.93 1.44 16.30; C168 10.87 0.04 17.00; C169 11.07 1.79 15.14; O170 10.73 2.80 14.55; O171 12.05 1.04 14.60; H172 10.52 3.45 17.19; H173 11.96 2.52 17.60; H174 10.45 2.22 18.46; H175 8.47 1.30 17.28; H176 8.60 2.39 15.89; H177 8.58 0.65 15.64; H178 11.92 0.01 17.27; H179 10.29 -0.17 17.90; H180 10.65 -0.75 16.28; O197 10.13 -0.49 14.04; H198 11.96 0.13 14.92; H199 9.38 -0.98 14.41", "the surface after the step": "Ru76 12.15 0.80 12.27; Ru77 9.49 0.76 12.35; Ru81 10.80 3.12 12.30; Ru97 10.80 -1.51 12.33; O197 10.31 -0.31 14.01; H199 9.59 -0.73 14.51"}}, {"sort": "the group's replacement by the co-reactant", "equation": "C₅H₉O₂* + H₂O → tBuCOOH + OH* (path 2 of 2)", "reacting_bonds": {"where_the_path's_search_began": "at a Ru atom bonded to one O and nine Ru, for the third molecule that was tried", "bonds_to_form": ["H198–O170"], "bonds_to_break": ["O197–H198"], "pairs_that_the_search_drew_together": ["O197–Ru81"], "bonds_free_to_break_or_stay": ["O170–Ru81", "O171–Ru76"]}, "outcome": "One saddle was found on the path. The product has a lower form, which a learned potential found and DFT relaxed, and the way to it wasn't calculated.", "values": [{"quantity": "barrier, from the bound molecule to the highest saddle", "eV": {"r²SCAN+rVV10": 0.86, "optB88-vdW": 0.81, "rev-vdW-DF2": 0.8, "RPBE": 0.72}, "agreement": "The slab's 3 methods with dispersion span 0.06 eV, or 7% of r²SCAN+rVV10's value."}, {"quantity": "energy of the highest saddle, from the reactants apart", "eV": {"r²SCAN+rVV10": -0.24, "optB88-vdW": -0.13, "rev-vdW-DF2": -0.1, "RPBE": 0.52}, "agreement": "The slab's 3 methods with dispersion agree on the sign, and span 0.14 eV, or 58% of r²SCAN+rVV10's value. RPBE, without dispersion, has the opposite sign to r²SCAN+rVV10."}, {"quantity": "reaction energy with all the products on the surface, from the reactants apart", "eV": {"r²SCAN+rVV10": -0.24, "optB88-vdW": -0.16, "rev-vdW-DF2": -0.12, "RPBE": 0.47}, "agreement": "The slab's 3 methods with dispersion agree on the sign, and span 0.12 eV, or 50% of r²SCAN+rVV10's value. RPBE, without dispersion, has the opposite sign to r²SCAN+rVV10."}, {"quantity": "reaction energy with the by-product in the gas, from the reactants apart", "eV": {"r²SCAN+rVV10": 1.08, "optB88-vdW": 1.05, "rev-vdW-DF2": 0.81, "RPBE": -1.03}, "agreement": "The slab's 3 methods with dispersion agree on the sign, and span 0.27 eV, or 25% of r²SCAN+rVV10's value. RPBE, without dispersion, has the opposite sign to r²SCAN+rVV10."}, {"quantity": "the same, with the product in its settled form", "eV": {"r²SCAN+rVV10": 0.81, "optB88-vdW": 0.82, "rev-vdW-DF2": 0.57, "RPBE": -1.22}, "agreement": "The slab's 3 methods with dispersion agree on the sign, and span 0.25 eV, or 31% of r²SCAN+rVV10's value. RPBE, without dispersion, has the opposite sign to r²SCAN+rVV10."}, {"quantity": "desorption energy of the by-product, which includes the surface's relaxation afterwards, with no barrier searched for", "eV": {"r²SCAN+rVV10": 1.33, "optB88-vdW": 1.21, "rev-vdW-DF2": 0.93, "RPBE": -1.5}, "agreement": "The slab's 3 methods with dispersion agree on the sign, and span 0.40 eV, or 30% of r²SCAN+rVV10's value. RPBE, without dispersion, has the opposite sign to r²SCAN+rVV10."}], "states": [{"state": "the saddle", "is": "a saddle", "energy_eV": -0.24, "lengths_Å": {"H198–O170": 1.09, "O197–H198": 1.32, "O197–Ru81": 3.11, "O170–Ru81": 2.99, "O171–Ru76": 2.16}, "angles_deg": {"O197–H198–O170": 169, "Ru81–O170–H198": 69}, "imaginary_wavenumber_per_cm": 74, "bonded_neighbours_Å": {"Ru76": "O171 2.16, 9 Ru at 2.59 to 2.75", "Ru81": "9 Ru at 2.52 to 2.78", "O170": "H198 1.09, C169 1.29", "O171": "C169 1.24, Ru76 2.16", "O197": "H199 0.97, Ru85 2.17, Ru90 2.31", "H198": "O170 1.09"}, "bader_charges_e": {"Ru76": 0.18, "Ru81": -0.01, "O170": -1.26, "O171": -1.23, "O197": -1.18, "H198": 0.66}, "work_function_eV": 3.57, "dipole_e_Å": 1.33, "other_bonds_since_the_reactants": "Ru85–O197 and Ru90–O197 formed"}, {"state": "the path's end", "is": "a minimum", "energy_eV": -0.24, "lengths_Å": {"H198–O170": 1.05, "O197–H198": 1.43, "O197–Ru81": 3.11, "O170–Ru81": 3.28, "O171–Ru76": 2.18}, "bonded_neighbours_Å": {"Ru76": "O171 2.18, 9 Ru at 2.59 to 2.75", "Ru81": "9 Ru at 2.52 to 2.77", "O170": "H198 1.05, C169 1.30", "O171": "C169 1.24, Ru76 2.18", "O197": "H199 0.97, Ru85 2.16, Ru90 2.27", "H198": "O170 1.05"}, "bader_charges_e": {"Ru76": 0.17, "Ru81": -0.03, "O170": -1.25, "O171": -1.24, "O197": -1.17, "H198": 0.66}, "work_function_eV": 3.58, "dipole_e_Å": 1.33, "other_bonds_since_the_reactants": "Ru85–O197 and Ru90–O197 formed"}, {"state": "the surface after the step", "is": "a minimum", "bonded_neighbours_Å": {"Ru76": "9 Ru at 2.55 to 2.75", "Ru81": "9 Ru at 2.54 to 2.72", "O197": "H199 0.97, Ru85 2.13, Ru90 2.15"}, "bader_charges_e": {"Ru76": -0.04, "Ru81": -0.02, "O197": -1.1}, "work_function_eV": 3.77, "dipole_e_Å": 1.17, "other_bonds_since_the_reactants": "Ru85–O197 and Ru90–O197 formed"}, {"state": "the settled product", "bonded_neighbours_Å": {"Ru76": "9 Ru at 2.55 to 2.72", "Ru81": "9 Ru at 2.56 to 2.69", "O197": "H199 0.96, Ru84 2.14, Ru85 2.16, Ru89 2.20"}, "bader_charges_e": {"Ru76": -0.05, "Ru81": -0.07, "O197": -1.14}, "work_function_eV": 3.7, "dipole_e_Å": 1.23}]}], "notes_on_the_results": {"doubts": ["The layer is crowded, in that its weakest molecule gains 0.6 eV less than a lone one in r²SCAN+rVV10. Any one molecule's loss can relieve that, so a fast loss may only thin the layer."]}, "run_times": ["r²SCAN+rVV10 relaxation, with the learned potential PET-MAD choosing the steps, 8 runs (182 to 199 atoms): 214 to 1,122 s each on 16 vCPUs (AMD EPYC, Intel Xeon).", "r²SCAN+rVV10 single point, with a search for lower electronic states, 14 runs (182 to 199 atoms): 1,653 to 6,411 s each on 16 vCPUs (AMD EPYC, Intel Xeon).", "r²SCAN+rVV10 relaxation of a molecule in the DFT code, with the learned potential PET-MAD choosing the steps, 3 runs (3 to 17 atoms): 14 to 84 s each on 8 vCPUs (AMD EPYC, Intel Xeon).", "r²SCAN+rVV10 single point of a molecule in the DFT code, with a search for lower electronic states, 3 runs (3 to 17 atoms): 15 to 65 s each on 8 vCPUs (AMD EPYC, Intel Xeon).", "search for the step's paths with the learned potential PET-MAD and D3(BJ) (199 atoms): 5,140 s on 32 vCPUs (AMD EPYC).", "r²SCAN+rVV10 search for saddles and their ends in the DFT code, with the learned potential PET-MAD choosing the steps, 2 runs (199 atoms): 4,944 to 9,240 s each on 16 vCPUs (AMD EPYC, Intel Xeon).", "anneals by molecular dynamics, and relaxations with a learned potential, and not DFT, 2 runs (182 atoms): 34 to 71 s each on one shared H100.", "rev-vdW-DF2 single point, with a search for lower electronic states, 2 runs (182 to 196 atoms): 1,478 to 1,640 s each on 16 vCPUs (Intel Xeon).", "optB88-vdW single point, with a search for lower electronic states, 2 runs (182 to 196 atoms): 809 to 1,543 s each on 16 vCPUs (AMD EPYC, Intel Xeon).", "RPBE single point, with a search for lower electronic states, 2 runs (182 to 196 atoms): 1,023 to 2,136 s each on 16 vCPUs (AMD EPYC, Intel Xeon).", "rev-vdW-DF2 single point of a molecule in the DFT code, with a search for lower electronic states, 3 runs (3 to 17 atoms): 9 to 65 s each on 8 vCPUs (AMD EPYC, Intel Xeon).", "optB88-vdW single point of a molecule in the DFT code, with a search for lower electronic states, 3 runs (3 to 17 atoms): 16 to 60 s each on 8 vCPUs (AMD EPYC, Intel Xeon).", "RPBE single point of a molecule in the DFT code, with a search for lower electronic states, 3 runs (3 to 17 atoms): 6 to 38 s each on 8 vCPUs (AMD EPYC, Intel Xeon).", "rev-vdW-DF2 single points on 4 structures in the DFT code, with a search for lower electronic states, 2 runs (199 atoms): 3,490 to 12,948 s each on 16 vCPUs (AMD EPYC, Intel Xeon).", "optB88-vdW single points on 4 structures in the DFT code, with a search for lower electronic states, 2 runs (199 atoms): 3,520 to 3,774 s each on 16 vCPUs (AMD EPYC).", "RPBE single points on 4 structures in the DFT code, with a search for lower electronic states, 2 runs (199 atoms): 3,230 to 11,457 s each on 16 vCPUs (AMD EPYC, Intel Xeon).", "r²SCAN+rVV10 force constants by finite differences in the DFT code, 13 runs (182 to 199 atoms): 2,846 to 12,523 s each on 16 vCPUs (AMD EPYC, Intel Xeon).", "r²SCAN+rVV10 force constants by finite differences in the DFT code, 2 runs (3 to 17 atoms): 57 to 1,260 s each on 8 vCPUs (AMD EPYC, Intel Xeon)."]}